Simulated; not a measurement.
{"formula": "BaZrO3", "space_group": "Pm-3m", "property": "the electronic and static permittivities, Born charges and optical vibrations at Γ", "method": {"name": "the dielectric response, starting from the crystal as relaxed in r²SCAN0", "program": "our DFT code", "run_in": "r²SCAN0", "as_run": ["Our DFT code calculated the response to a field and the vibrations at Γ by perturbation theory in r²SCAN0, for the relaxed crystal."], "by_quantity": ["birefringence: r²SCAN0, of the electrons alone, at long wavelengths; in size", "refractive index: r²SCAN0, of the electrons alone, at long wavelengths"], "in_general": "Perturbation theory gives the electronic permittivity and, except in most magnets, the Born charges. Where it can't take the ground state's functional, another stands in. Harmonic vibrations give the ions' part. Against measurements, r²SCAN's electronic permittivity was typically 5% off (HSE06's 2%), at worst 31% high or 66% low, and the top frequency 3%. Across 120 crystals, r²SCAN's static permittivity was typically 4% off below 20, and 21% above. Our DFT code gives the electrons' response and force constants. A repeat uses VASP. Our own scripts take slopes where runs give only forces or Berry phases, impose symmetry and sum rules, find the modes, and apply Gonze and Lee's formulas."}, "notes": ["Our DFT code calculated the response to a field and the vibrations at Γ by perturbation theory in r²SCAN0, for the relaxed crystal."], "structure": {"cell": {"a": 4.184}, "sites": [["Ba", "1a", 0, 0, 0], ["Zr", "1b", 0.5, 0.5, 0.5], ["O", "3c", 0, 0.5, 0.5]], "relaxed_in": "r²SCAN0", "starting_structure": "a measured one from the Crystallography Open Database"}, "values": {"electronic_permittivity": 4.04, "static_permittivity": 43.5, "refractive_index": 2.009, "birefringence": 0, "lowest_optical_vibration_at_Γ_in_cm⁻¹": 112, "highest_vibration_at_Γ_without_the_longitudinal_shift_in_cm⁻¹": 511, "highest_vibration_at_Γ_with_the_longitudinal_shift_in_cm⁻¹": 712}, "notes_on_the_results": {"notes": ["Electronic permittivity ε∞, with the ions held: 4.04. Well below the gap and above the vibrations, the mean gives a refractive index of 2.009.", "Born charges in e, as means over directions: Ba +2.68, Zr +5.84, O −2.84 (principal values −4.56, −1.98 and −1.98).", "Static permittivity, with the ions free and the cell held: 43.5. Of the 39.5 that the ions add to the mean, 20.9 comes from the vibration at 112 cm⁻¹ (kinetic energy 46% Ba, 39% O and 15% Zr) and 16.8 from that at 214 cm⁻¹ (51% Zr and 44% O). The polar vibrations' mean frequency, weighted by what each adds and taken over inverse squares, is 139 cm⁻¹.", "Optical vibrations at Γ, without the longitudinal shift, in cm⁻¹: 112* (×3), 212 (×3), 214* (×3), 511* (×3). Those marked * are infrared-active. The lowest one's kinetic energy is 46% Ba, 39% O and 15% Zr, and the highest one's 99% O. With the field that a long polar wave brings, the highest frequency in any direction is 712 cm⁻¹, and that vibration's kinetic energy is 86% O and 13% Zr."]}, "run_times": {"this_calculation": ["Our DFT code, r²SCAN0 DFPT Γ-point phonons with their ground state (5 atoms, 128 k-points): 82 s on 16 vCPUs (Intel Xeon).", "Our DFT code, r²SCAN0 single point (5 atoms, 32 k-points): 4 s on 16 vCPUs (Intel Xeon).", "Our DFT code, r²SCAN0 DFPT permittivity and Born charges with their ground state, 2 runs (5 atoms): 23 s (128 k-points) and 33 s (32 k-points) on 16 vCPUs (Intel Xeon).", "Together these used 38 vCPU-minutes."]}}